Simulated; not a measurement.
{"formula": "Ti12In3Al", "space_group": "P4/mmm", "property": "relaxed structure and formation energy", "method": {"name": "r²SCAN", "program": "dft", "known_error": "On alloys and other crystals with few anions or none in our tests, it missed measured formation enthalpies by 0.05 eV per atom and volumes by 1.5% on average. Its competing phases and elements may have used any of our builds. Put on one zero, their energies agreed within 0.13 meV per atom in nine of ten, but about one magnetic run in fifty ended in another state."}, "notes": ["A learned potential took the relaxation's first steps, and DFT finished it. No distortion of lower symmetry was looked for, except any that an order of spins or orbitals brings, so the crystal may be unstable against one.", "The hull is built from a list of measured and predicted phases of these elements, in the same method. Most of those were relaxed by a learned potential and then loosely by DFT, which in a few left the potential's cell as it was.", "In our tests the cohesive energies of 22 transition metals missed by 0.4 eV per atom on average, and a compound carries its elements' errors in proportion.", "The states at the Fermi level are averaged over about 0.1 eV.", "A label such as Ti1 counts that element's sites, in the structure's order.", "The formation energy is relative to ω-Ti (lower in r²SCAN than its usual form), tetragonal In and fcc Al.", "Our list of phases has no other structure of this formula, so none was compared.", "r²SCAN can give a metal moments that are too large, or that the real one lacks, and can choose the wrong order."], "values": {"formation_energy_eV_per_atom": -0.202, "energy_above_hull_meV_per_atom": 19, "cohesive_energy_eV_per_atom": 4.39, "band_gap_eV": 0.0, "states_at_fermi_level_per_eV_per_atom": 0.71, "unenhanced_sommerfeld_coefficient_mJ_per_K2_per_mol_of_atoms": 1.68, "density_g_per_cm3": 5.37, "volume_Å3_per_atom": 18.27, "magnetic_order": "ferromagnetic", "kind_of_order_is_decided_in_this_method": true, "net_moment_μB_per_formula_unit": 17.08, "dimensions_of_bonding": 3, "is_polar": false, "nearest_neighbours_Å": {"Ti–Al": 2.86, "Ti–Ti": 2.86, "Ti–In": 2.97}, "neighbours": {"Ti1, Ti3 and Ti4": "4 In at 2.97 to 2.98 Å and 8 Ti at 2.96 to 2.99 Å [cuboctahedron]", "Ti2": "8 Ti at 2.86 Å and 4 Al at 2.97 Å [cuboctahedron]", "Ti5": "8 Ti (2 at 2.86, 2 at 2.96 and 4 at 2.97 Å), 2 Al at 2.86 Å and 2 In at 2.98 Å [cuboctahedron]", "In1 and In2": "12 Ti at 2.97 to 2.98 Å [cuboctahedron]", "Al": "12 Ti (8 at 2.86 and 4 at 2.97 Å) [cuboctahedron]"}, "lowest_mixture_of_other_formulas": [{"formula": "Ti3In", "space_group": "I4/mmm", "share_of_atoms": 0.75, "formation_energy_eV_per_atom": -0.197, "structure_is_from": "the Materials Project"}, {"formula": "Ti3Al", "space_group": "P6_3/mmc", "share_of_atoms": 0.25, "formation_energy_eV_per_atom": -0.296, "structure_is_from": "the Materials Project"}], "energy_above_that_mixture_meV_per_atom": 19}, "structure": {"cell": {"a": 4.202, "c": 16.554}, "sites": [["Ti", "1a", 0, 0, 0], ["Ti", "1b", 0, 0, 0.5], ["Ti", "2g", 0, 0, 0.2566], ["Ti", "4i", 0, 0.5, 0.1279], ["Ti", "4i", 0, 0.5, 0.3828], ["In", "1c", 0.5, 0.5, 0], ["In", "2h", 0.5, 0.5, 0.2548], ["Al", "1d", 0.5, 0.5, 0.5]], "relaxed_in": "r²SCAN", "before_relaxation": {"source": "a calculated one from the Alexandria database", "space_group": "P4/mmm", "cell": {"a": 4.133, "c": 16.507}, "sites": [["Ti", "1a", 0, 0, 0], ["Ti", "1b", 0, 0, 0.5], ["Ti", "2g", 0, 0, 0.2528], ["Ti", "4i", 0, 0.5, 0.1269], ["Ti", "4i", 0, 0.5, 0.3814], ["In", "1c", 0.5, 0.5, 0], ["In", "2h", 0.5, 0.5, 0.2537], ["Al", "1d", 0.5, 0.5, 0.5]]}}, "run_times": {"relaxation_and_ground_state": ["The learned potential PET-MAD, first guess at the structure, which DFT may not use (16 atoms): 15 s on 4 vCPUs (AMD EPYC).", "r²SCAN single point, 2 runs (16 atoms): 13 s (196 k-points, light settings) and 18 s (32 k-points, spin-polarised) on 4 vCPUs (AMD EPYC).", "r²SCAN single point, 41 runs (spin-polarised): from 13 s (16 atoms, 196 k-points, light settings) to 2.8 min (32 atoms, 100 k-points, light settings) on 16 vCPUs, summing to 28 min.", "r²SCAN relaxation (16 atoms, 243 k-points, spin-polarised, 5 steps): 4.3 min on 16 vCPUs (AMD EPYC).", "r²SCAN relaxation, 3 runs (16 atoms, 243 k-points, spin-polarised): from 33 s (6 steps) to 1.8 min (8 steps) on 16 vCPUs (AMD EPYC), summing to 3.2 min.", "r²SCAN single point with band energies (16 atoms, 726 k-points, bands at 102 k-points, spin-polarised): 53 s on 16 vCPUs (AMD EPYC).", "Together these used 9.6 vCPU-hours."]}}